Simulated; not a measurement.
{"formula": "Ag2O", "space_group": "Ibam", "property": "band gap", "method": {"name": "HSE06, without phonons or spin–orbit coupling, but for the values that name the coupling", "program": "dft", "known_error": "In our tests on 80 compounds of Cu or Ag, HSE06 missed the measured gap by 0.35 eV on average, and was usually too narrow."}, "notes": ["Coordinates of k are in the reciprocal axes of the conventional cell."], "structure": {"cell": {"a": 6.641, "b": 9.551, "c": 6.255}, "sites": [["Ag", "4a", 0, 0, 0.25], ["Ag", "4d", 0.5, 0, 0], ["Ag", "8e", 0.25, 0.25, 0.25], ["O", "8j", 0.2241, 0.1057, 0]], "relaxed_in": "r²SCAN", "starting_structure": "a calculated one from the Materials Project"}, "values": {"band_gap_eV": 0.91, "gap_type": "indirect", "valence_top_at": "zone-boundary point k = (0, 1, 0)", "conduction_bottom_at": "Γ", "least_direct_gap_eV": 1.23, "least_direct_gap_at": "Γ", "band_gap_with_spin_orbit_eV": 0.91}, "measured": ["Measured on Ag2O (Pn-3m): band gap 1.2 eV (approximate value).", "Measured on Ag2O (Pn-3m): band gap 1.4 eV.", "Measured on Ag2O (Pn-3m): band gap 1.2 eV (300 K).", "Measured on Ag2O (Pn-3m): band gap 1.4 eV (direct, approximate).", "Measured on Ag2O (Pn-3m): band gap 1.2 eV."], "ground_state": {"method": "r²SCAN", "program": "dft", "energy_above_hull_meV_per_atom": 16, "band_gap_eV": 0.3, "magnetic_order": "none"}, "notes_on_the_results": {"notes": ["Spin–orbit coupling doesn't change the gap in r²SCAN on this structure, and so is taken not to change HSE06's.", "The remaining notes are on the crystal's structure and ground state.", "The crystal lies 16 meV per atom above another structure of this formula, a measured one (COD 1010486) in space group Pn-3m."]}, "run_times": {"this_property": ["HSE06 single point with band energies (12 atoms, 75 k-points, bands at 4 k-points): 33 s on 16 vCPUs (Intel Xeon).", "HSE06 single point (12 atoms, 75 k-points): 20 s on 16 vCPUs (Intel Xeon).", "r²SCAN+SOC single point with band energies (12 atoms, 72 k-points, with a search for the band edges over many further k-points): 14 s on 16 vCPUs (Intel Xeon).", "Together these used 18 vCPU-minutes.", "Of these, the runs added for a study of the band edges with spin–orbit coupling (methods run: r²SCAN+SOC) used 3.7 vCPU-minutes.", "A calculation may also rest on runs that weren't added for it."]}}